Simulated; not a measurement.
{"formula": "Ni21Si2B6", "space_group": "Fm-3m", "property": "magnetic moments under pressure", "method": {"name": "r²SCAN, from cells of slightly less and more volume with the shape and atoms relaxed, at 0 K", "program": "dft", "known_error": "In our tests of r²SCAN on three strongly magnetic metals, the net moment's fall with pressure was within 12% of the measured one in two of them, but three times too small in YFe₂, and in 29 crystals whose d ln m/d ln V was 1 or more, another meta-GGA found no magnetic order in half, and typically differed by a factor of two in the rest."}, "notes": ["The remaining notes are on the crystal's structure and ground state.", "r²SCAN can give a metal moments that are too large, or that the real one lacks, and can choose the wrong order."], "values": {"log_moment_slope_with_log_volume": 2.94, "hydrostatic_bulk_modulus_GPa": 250}, "structure": {"cell": {"a": 10.318}, "sites": [["Ni", "4a", 0, 0, 0], ["Ni", "32f", 0.3792, 0.3792, 0.3792], ["Ni", "48h", 0, 0.1688, 0.1688], ["Si", "8c", 0.25, 0.25, 0.25], ["B", "24e", 0.2737, 0, 0]], "relaxed_in": "r²SCAN", "starting_structure": "a calculated one from the Alexandria database"}, "ground_state": {"method": "r²SCAN", "program": "dft", "energy_above_hull_meV_per_atom": 12, "magnetic_order": "ferromagnetic"}, "notes_on_the_results": {"notes": ["With 2% less and more volume (steps of 0.02 in ln V), and the shape and atoms relaxed, in the same magnetic order, the pressure changes by +5.22 and −4.76 GPa, which is a bulk modulus of 250 GPa.", "The integral of the spin density's size, which is 0.06 μB per atom, changes by −5.75% when squeezed and by +6.02% when stretched, so d ln m/d ln V is 2.94. The net moment changes by −0.072 and +0.074 μB per formula unit."]}, "run_times": {"this_property": ["r²SCAN relaxation in a fixed cell, 3 runs (29 atoms, 7×7×7 k-mesh, spin-polarised): from 31 s to 46 s (both of those: 4 steps) on 16 vCPUs (Intel Xeon), summing to 1.9 min."]}}